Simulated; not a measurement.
{"formula": "HgZnS2", "space_group": "Cm", "property": "relaxed structure and formation energy", "method": {"name": "r²SCAN", "program": "dft", "known_error": "On compounds other than oxides and halides in our tests, it missed measured formation enthalpies by 0.06 eV per atom and volumes by 1.6% on average. Its competing phases and elements may have used any of our builds. Put on one zero, their energies agreed within 0.13 meV per atom in nine of ten, but about one magnetic run in fifty ended in another state."}, "notes": ["A learned potential took the relaxation's first steps, and DFT finished it. No distortion of lower symmetry was looked for, except any that an order of spins or orbitals brings, so the crystal may be unstable against one.", "The values with spin–orbit coupling rest on a further run, with no atom moved. All the others leave it out.", "The hull is built from a list of measured and predicted phases of these elements, in the same method. Most of those were relaxed by a learned potential and then loosely by DFT, which in a few left the potential's cell as it was.", "A label such as Hg1 counts that element's sites, in the structure's order.", "The formation energy is relative to solid Hg, hcp Zn and orthorhombic S₈."], "caution": "Some of these results are doubtful; see the notes after them.", "values": {"formation_energy_eV_per_atom": -0.582, "energy_above_hull_meV_per_atom": 29, "cohesive_energy_eV_per_atom": 2.54, "band_gap_eV": 0.9, "gap_is_direct": true, "least_direct_gap_eV": 0.9, "density_g_per_cm3": 6.09, "volume_Å3_per_atom": 22.51, "magnetic_order": "none", "formation_energy_with_spin_orbit_eV_per_atom": -0.59, "band_gap_with_spin_orbit_eV": 0.89, "least_direct_gap_with_spin_orbit_eV": 0.89, "dimensions_of_bonding": 3, "is_polar": true, "nearest_neighbours_Å": {"Zn–S": 2.32, "Hg–S": 2.55}, "neighbours": {"Hg1 and Hg2": "4 S at 2.55 to 2.57 Å [HgS₄ tetrahedron, angles 101 to 114°]", "Zn1 and Zn2": "4 S at 2.32 to 2.36 Å [ZnS₄ tetrahedron, angles 107 to 115°]", "S1 and S3": "2 Zn at 2.33 to 2.35 Å and 2 Hg at 2.55 to 2.57 Å", "S2": "1 Zn at 2.32 Å and 3 Hg (1 at 2.55 and 2 at 2.56 Å)", "S4": "3 Zn (1 at 2.35 and 2 at 2.36 Å) and 1 Hg at 2.55 Å"}, "shortest_distances_of_other_pairs_Å": {"Hg–Zn": 3.9, "Zn–Zn": 3.91, "Hg–Hg": 3.96}, "lowest_mixture_of_other_formulas": [{"formula": "HgS", "space_group": "P3_221", "share_of_atoms": 0.5, "formation_energy_eV_per_atom": -0.24, "structure_is_from": "the Materials Project"}, {"formula": "ZnS", "space_group": "F-43m", "share_of_atoms": 0.5, "formation_energy_eV_per_atom": -0.982, "structure_is_from": "the Materials Project"}], "energy_above_that_mixture_meV_per_atom": 29}, "structure": {"cell": {"a": 13.21, "b": 3.96, "c": 6.98, "beta": 99.4}, "sites": [["Hg", "2a", 0, 0, 0], ["Hg", "2a", 0.2428, 0, 0.7271], ["Zn", "2a", 0.4916, 0, 0.4785], ["Zn", "2a", 0.7483, 0, 0.2392], ["S", "2a", 0.1968, 0, 0.0686], ["S", "2a", 0.4386, 0, 0.7799], ["S", "2a", 0.6703, 0, 0.5165], ["S", "2a", 0.9279, 0, 0.317]], "relaxed_in": "r²SCAN", "before_relaxation": {"source": "a calculated one from the Alexandria database", "space_group": "Cm", "cell": {"a": 13.367, "b": 4.008, "c": 7.044, "beta": 99.44}, "sites": [["Hg", "2a", 0, 0, 0], ["Hg", "2a", 0.2423, 0, 0.7294], ["Zn", "2a", 0.4913, 0, 0.4802], ["Zn", "2a", 0.7484, 0, 0.242], ["S", "2a", 0.1964, 0, 0.0717], ["S", "2a", 0.4379, 0, 0.7816], ["S", "2a", 0.6701, 0, 0.5194], ["S", "2a", 0.9279, 0, 0.3183]]}}, "notes_on_the_results": {"notes": ["Through its 4 S, each Hg shares corners with 5 Hg (Hg–S–Hg 101 to 108°) and 7 Zn. Through its 4 S, each Zn shares corners with 7 Hg and 5 Zn (Zn–S–Zn 112 to 119°).", "Another structure of this formula, one built by analogy in space group P-4m2, lies 5 meV per atom above the crystal, which counts as a tie, and has nearly the same volume.", "No moments survive from a start with parallel spins.", "The band gap is direct, at Γ.", "Without spin–orbit coupling, a narrow gap in r²SCAN of a compound of Sb, Te, Hg or Tl can be too wide as well as too narrow."]}, "run_times": {"relaxation_and_ground_state": ["The learned potential PET-MAD, first guess at the structure, which DFT may not use (8 atoms): 11 s on 4 vCPUs (Intel Xeon).", "r²SCAN single point, 4 runs (8 atoms): from 6 s (80 k-points) to 17 s (288 k-points) on 4 vCPUs (AMD EPYC), summing to 47 s.", "r²SCAN relaxation (8 atoms, 120 k-points, 5 steps): 7 s on 16 vCPUs (AMD EPYC).", "r²SCAN single point with band energies (8 atoms, 128 k-points, bands at 180 k-points): 14 s on 16 vCPUs (AMD EPYC).", "r²SCAN single point with band energies (8 atoms, 128 k-points, bands at 5 k-points): 9 s on 4 vCPUs (AMD EPYC).", "r²SCAN+SOC single point with band energies (8 atoms, 80 k-points, bands at 10 k-points): 11 s on 16 vCPUs (AMD EPYC).", "Together these used 13 vCPU-minutes."]}}